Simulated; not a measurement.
{"formula": "La6Co3Ga", "space_group": "P2_1/m", "property": "electric field gradients and quadrupole couplings", "method": {"name": "r²SCAN", "program": "dft", "known_error": "In our tests on 74 crystals, 83 quadrupole couplings of various elements lay typically 10% from the measured ones, and within 25% four times in five, though small ones can be far off."}, "notes": ["The gradients are for atoms at rest. Vzz is the tensor's principal value of largest size. A coupling is the size of eQVzz/h, for the isotope's tabulated quadrupole moment Q (Stone, IAEA, INDC(NDS)-0833, 2021). A site's number counts its element's sites in the structure's order.", "The remaining notes are on the crystal's structure and ground state.", "r²SCAN puts the magnetic metals Cr, Fe and Co too low in energy beside many of their compounds, so one that has been made can seem unstable, most of all where that element is among its competing phases."], "caution": "Some of these results are doubtful; see the notes after them.", "structure": {"cell": {"a": 11.776, "b": 3.979, "c": 12.435, "beta": 108.79}, "sites": [["La", "2e", 0.0426, 0.25, 0.401], ["La", "2e", 0.099, 0.25, 0.9335], ["La", "2e", 0.3621, 0.25, 0.5356], ["La", "2e", 0.583, 0.25, 0.9153], ["La", "2e", 0.716, 0.25, 0.2291], ["La", "2e", 0.7884, 0.25, 0.7483], ["Co", "2e", 0.0408, 0.25, 0.1649], ["Co", "2e", 0.3404, 0.25, 0.9106], ["Co", "2e", 0.8156, 0.25, 0.5071], ["Ga", "2e", 0.4472, 0.25, 0.3009]], "relaxed_in": "r²SCAN", "starting_structure": "a guess, made by putting other elements into a known structure and scaling its cell"}, "values": {"sites": {"La1": {"Vzz_1e21_V_per_m2": -6.89, "asymmetry": 0.33, "isotope": "139La", "quadrupole_coupling_size_MHz": 34.3, "highest_NQR_line_MHz": 7.27}, "La2": {"Vzz_1e21_V_per_m2": -9.58, "asymmetry": 0.44, "isotope": "139La", "quadrupole_coupling_size_MHz": 47.7, "highest_NQR_line_MHz": 10.0}, "La3": {"Vzz_1e21_V_per_m2": 6.24, "asymmetry": 0.3, "isotope": "139La", "quadrupole_coupling_size_MHz": 31.1, "highest_NQR_line_MHz": 6.6}, "La4": {"Vzz_1e21_V_per_m2": 11.2, "asymmetry": 0.05, "isotope": "139La", "quadrupole_coupling_size_MHz": 55.8, "highest_NQR_line_MHz": 12.0}, "La5": {"Vzz_1e21_V_per_m2": 6.58, "asymmetry": 0.85, "isotope": "139La", "quadrupole_coupling_size_MHz": 32.8, "highest_NQR_line_MHz": 6.48}, "La6": {"Vzz_1e21_V_per_m2": 6.08, "asymmetry": 0.38, "isotope": "139La", "quadrupole_coupling_size_MHz": 30.3, "highest_NQR_line_MHz": 6.4}, "Co1": {"Vzz_1e21_V_per_m2": -6.83, "asymmetry": 0.28, "isotope": "59Co", "quadrupole_coupling_size_MHz": 69.4, "highest_NQR_line_MHz": 14.8}, "Co2": {"Vzz_1e21_V_per_m2": -4.54, "asymmetry": 0.84, "isotope": "59Co", "quadrupole_coupling_size_MHz": 46.1, "highest_NQR_line_MHz": 9.14}, "Co3": {"Vzz_1e21_V_per_m2": -8.08, "asymmetry": 0.39, "isotope": "59Co", "quadrupole_coupling_size_MHz": 82.0, "highest_NQR_line_MHz": 17.3}, "Ga": {"Vzz_1e21_V_per_m2": 7.42, "asymmetry": 0.29, "Vzz_axis": "along b", "isotope": "69Ga", "quadrupole_coupling_size_MHz": 30.7, "highest_NQR_line_MHz": 15.6}}}, "ground_state": {"method": "r²SCAN", "program": "dft", "energy_above_hull_meV_per_atom": 149, "magnetic_order": "none"}, "notes_on_the_results": {"notes": ["By Löwdin's projections, Ga's p orbital along the axis of Vzz holds 0.65 electrons, and the two across it 0.83 each on average. These counts move charge from anions to cations, so they compare only between sites with like neighbours, and to about 0.03 electron. In our tests an imbalance of under 0.2 electron followed the gradient poorly.", "At La1, La2, La3, La4, La5, La6, Co1, Co2 and Co3, a coarser mesh of k-points may change the gradient by up to a quarter, or by 0.04 × 10²¹ V/m² where it is small.", "Where the asymmetry is near 1, Vzz's sign and axis say little."]}, "run_times": {"this_property": ["r²SCAN single point with electric field gradients, 2 runs (20 atoms): 64 s (168 k-points) and 75 s (360 k-points) on 16 vCPUs.", "r²SCAN single point (20 atoms, 168 k-points): 55 s on 16 vCPUs (AMD EPYC).", "Together these used 52 vCPU-minutes."]}}